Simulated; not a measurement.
{"formula": "K2Cu3InF12", "space_group": "C2/m", "property": "relaxed structure and formation energy", "method": {"name": "r²SCAN", "program": "dft", "known_error": "On oxides and halides in our tests, it missed measured formation enthalpies by 0.07 eV per atom and volumes by 1% on average. Its competing phases and elements may have used any of our builds. Put on one zero, their energies agreed within 0.13 meV per atom in nine of ten, but about one magnetic run in fifty ended in another state."}, "notes": ["The hull is built from a list of measured and predicted phases of these elements, in the same method. Most of those were relaxed by a learned potential and then loosely by DFT, which in a few left the potential's cell as it was.", "In our tests the cohesive energies of 22 transition metals missed by 0.4 eV per atom on average, and a compound carries its elements' errors in proportion.", "A label such as Cu1 counts that element's sites, in the structure's order.", "The formation energy is relative to bcc K, fcc Cu, tetragonal In and F₂ molecules.", "Our list of phases has no other structure of this formula, so none was compared.", "Without a U, r²SCAN can turn an insulating oxide or halide with moments into a metal.", "r²SCAN can give a metal moments that are too large, or that the real one lacks, and can choose the wrong order."], "caution": "Some of these results are doubtful; see the notes after them.", "structure": {"cell": {"a": 11.708, "b": 7.344, "c": 7.589, "beta": 124.76}, "sites": [["K", "4i", 0.4071, 0, 0.6943], ["Cu", "2a", 0, 0, 0], ["Cu", "4e", 0.25, 0.25, 0], ["In", "2c", 0, 0, 0.5], ["F", "4i", 0.1407, 0, 0.4288], ["F", "4i", 0.3062, 0, 0.9916], ["F", "8j", 0.093, 0.2272, 0.7113], ["F", "8j", 0.1343, 0.1831, 0.0942]], "relaxed_in": "r²SCAN", "before_relaxation": {"source": "a calculated one from the Alexandria database", "space_group": "R-3m", "cell": {"a": 7.33, "c": 18.323}, "sites": [["K", "6c", 0, 0, 0.3886], ["Cu", "9d", 0.5, 0, 0.5], ["In", "3a", 0, 0, 0], ["F", "18h", 0.1323, 0.8677, 0.1805], ["F", "18h", 0.1441, 0.8559, 0.9427]]}}, "values": {"formation_energy_eV_per_atom": -2.313, "energy_above_hull_meV_per_atom": 35, "cohesive_energy_eV_per_atom": 3.78, "band_gap_eV": 0.0, "states_at_fermi_level_per_eV_per_atom": 0.06, "unenhanced_sommerfeld_coefficient_mJ_per_K2_per_mol_of_atoms": 0.13, "density_g_per_cm3": 3.79, "volume_Å3_per_atom": 14.89, "magnetic_order": "antiferromagnetic", "kind_of_order_is_decided_in_this_method": false, "net_moment_μB_per_formula_unit": 0.0, "dimensions_of_bonding": 3, "is_polar": false, "nearest_neighbours_Å": {"Cu–F": 1.87, "In–F": 2.01, "K–F": 2.57}, "neighbours": {"K": "7 F at 2.57 to 3.09 Å [2 more F at 3.54 Å]", "Cu1": "6 F (4 at 1.87 and 2 at 2.68 Å) [CuF₄ square]", "Cu2": "6 F (2 at 1.90, 2 at 1.92 and 2 at 1.96 Å) [CuF₆ octahedron, angles 85 to 95°]", "In": "6 F (2 at 2.01 and 4 at 2.13 Å) [InF₆ octahedron, angles 77 to 103°]", "F1": "1 In at 2.01 Å, 1 K at 2.57 Å and 1 Cu at 2.68 Å", "F2": "2 Cu at 1.96 Å (138° apart) and 2 K at 2.80 and 3.09 Å", "F3": "1 Cu at 1.90 Å, 1 In at 2.13 Å (Cu–F–In 133°) and 1 K at 2.91 Å", "F4": "2 Cu at 1.87 and 1.92 Å (131° apart) and 1 K at 3.02 Å"}, "shortest_distances_of_other_pairs_Å": {"Cu–Cu": 3.46, "Cu–In": 3.7, "K–Cu": 3.77, "K–K": 3.84}, "lowest_mixture_of_other_formulas": [{"formula": "K3Cu5F15", "space_group": "P4/mbm", "share_of_atoms": 0.639, "formation_energy_eV_per_atom": -2.174, "structure_is_by_analogy": true}, {"formula": "KIn2F7", "space_group": "Immm", "share_of_atoms": 0.278, "formation_energy_eV_per_atom": -2.902, "structure_is_from": "the Materials Project"}, {"formula": "CuF2", "space_group": "P2_1/c", "share_of_atoms": 0.083, "formation_energy_eV_per_atom": -1.833, "structure_is_from": "the Materials Project"}], "energy_above_that_mixture_meV_per_atom": 35}, "notes_on_the_results": {"notes": ["DFT reaches this structure both by itself and after a learned potential has taken the relaxation's first steps. No distortion of lower symmetry was looked for, except any that an order of spins or orbitals brings, so the crystal may be unstable against one.", "The states at the Fermi level are averaged over about 0.1 eV. Its bands overlap so little that this average may be what gives it most of them, so they and the Sommerfeld coefficient are only rough.", "The crystal's relaxation began in space group R-3m with 18 atoms in the primitive cell, and didn't keep that symmetry.", "Through its 6 F, each Cu shares corners with 4 Cu (Cu–F–Cu 131 to 138°) and 2 In. Through its 6 F, In shares corners with 6 Cu. That count leaves out K.", "The magnetic order is undecided, since the lowest states are too close to rank with confidence.", "Against the structure on which the magnetic orders were first compared, the lowest one's relaxation strains the crystal by up to 7.4% and shifts atoms by up to 0.69 Å.", "Any gap is under 0.05 eV, as the valence and conduction bands touch or nearly do. They are at most 0.01 eV apart."]}, "run_times": {"relaxation_and_ground_state": ["The learned potential PET-MAD, first guess at the structure, which DFT may not use (18 atoms): 17 s on 4 vCPUs (AMD EPYC).", "r²SCAN single point, 4 runs (18 atoms): from 7 s (4×4×4 k-mesh, light settings) to 22 s (50 k-points, spin-polarised) on 4 vCPUs (Intel Xeon), summing to 64 s.", "r²SCAN single point, 14 runs (spin-polarised): from 10 s (18 atoms, 4×4×4 k-mesh, light settings) to 1.9 min (36 atoms, 200 k-points) on 16 vCPUs (Intel Xeon), summing to 8.6 min.", "r²SCAN relaxation, 9 runs (spin-polarised): from 12 s (18 atoms, 72 k-points, 2 steps) to 6.5 min (36 atoms, 72 k-points, 18 steps) on 16 vCPUs (Intel Xeon), summing to 15 min.", "r²SCAN single point with band energies, 3 runs (36 atoms, 200 k-points, spin-polarised): from 1.7 min (bands at 17 k-points) to 3.0 min (bands at 162 k-points) on 16 vCPUs (Intel Xeon), summing to 6.8 min.", "Together these used 8.2 vCPU-hours."]}}